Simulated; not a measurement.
{"formula": "K2Zr(BO3)2", "space_group": "R-3m", "property": "point defect", "of": {"defect": "K vacancy"}, "method": {"name": "HSE06 supercell at one k-point, with the atoms held where r²SCAN left them after a search in PBEsol, and corrected for its size", "program": "VASP 6.6.1, with our DFT code for the band gap and the permittivities, and pydefect 0.10.1 for the correction", "known_error": "This sort of defect wasn't checked systematically, but donors' levels deeper than 0.1 eV were 0.3 eV from measured ones on average, and anion vacancies' 0.5 eV; it binds localised holes less deeply than our study in r²SCAN, by up to 2 eV in the widest gaps."}, "notes": ["Charges from +1 to −1 were calculated, in a supercell of 66 atoms whose images lie 10.0 Å apart. There, at one mean-value k-point, away from Γ, VASP relaxed six defect structures with PBEsol, and then, with r²SCAN, the best at each charge that the defect held. A relaxation stops, often at its first step in the second functional, once it is predicted to gain under 4 meV more in the first or 8 meV in the second, and that gain is counted. One that runs out of steps may have up to 50 meV left. The size correction (after Kumagai and Oba) uses a static permittivity of 7.7 to 9.7 by axis.", "The remaining notes are on the crystal's structure and ground state.", "The gap in r²SCAN is typically 20 to 30% too narrow, by our tests."], "caution": "Some of these results are doubtful; see the notes after them.", "structure": {"cell": {"a": 5.297, "c": 17.456}, "sites": [["K", "6c", 0, 0, 0.21], ["Zr", "3a", 0, 0, 0], ["B", "6c", 0, 0, 0.404], ["O", "18h", 0.15, 0.85, 0.5955]], "relaxed_in": "r²SCAN", "starting_structure": "a measured one from the Crystallography Open Database"}, "values": {"host_band_gap_eV": 5.3, "stable_charges": [0, -1], "further_charges_may_be_stable": true, "transition_levels": [{"charges": "0/-1", "above_valence_band_eV": null, "below_conduction_band_eV": null}]}, "ground_state": {"method": "r²SCAN", "program": "our DFT code", "energy_above_hull_meV_per_atom": 0, "magnetic_order": "none"}, "notes_on_the_results": {"notes": ["VASP then ran HSE06 on two of the defect's structures and on the perfect cell, with the atoms held. Those are the states that were stable in r²SCAN or might become so, and the hybrid hasn't tested any other charge. The valence-band top is the perfect cell's highest level, moved by r²SCAN's step from its k-point to the true top, and the gap of 5.3 eV is HSE06's by our DFT code.", "As the Fermi level rises through the gap, the defect's charge goes from 0 to −1. (0/−1) isn't settled: at a charge of 0, the study in r²SCAN, with self-interaction taken out, traps its hole, and the hybrid binds it less than that study does, and by under 0.6 eV if at all, on a structure from that study. It isn't known whether the defect can turn positive.", "Counting from the valence-band top, the study from r²SCAN's energies, in the same gap, has (0/−1) at 0.89 eV. That study's energy at a charge of 0 isn't plain r²SCAN's, whose self-interaction tends to spread a carrier. The trapped hole's energy is taken from its orbital, as calculated in the same structure without that carrier.", "At a charge of −1, its 9 nearest O (at first 2.80 to 2.95 Å away) move about 0.1 Å outwards, its 4 nearest B (at first 3.19 to 3.39 Å away) move by under 0.05 Å on average, and its 3 nearest K (at first 3.41 Å away) move about 0.2 Å inwards.", "With self-interaction taken out, the study in r²SCAN traps a hole 0.89 eV from the valence-band top, at a charge of 0. Methods can differ by half an eV or more on such a carrier, even on one structure.", "These further numbers aren't settled. A state at a charge of 0 isn't counted, since a carrier is bound less than in r²SCAN with its self-interaction taken out. If it is counted, then by HSE06's own states, at 0 and −1, (0/−1) lies 0.21 eV above the valence-band top.", "No starting structure put a second hole into the first one's distortion, so a state with two may lie lower than any here, which would deepen its level or add one.", "HSE06 often makes so wide a gap too narrow, by a few tenths of an eV or, in the widest, by over 2 eV, so levels may lie further from one edge or both than is given, and one just inside the true gap may be missed."]}, "run_times": {"this_property": ["Our DFT code, r²SCAN single point (11 atoms, 108 k-points): 6 s on 4 vCPUs (Intel Xeon).", "Our DFT code, HSE06 single point with band energies (11 atoms, 50 k-points, bands at 1 k-point): 9 s on 16 vCPUs (AMD EPYC).", "Our DFT code, r²SCAN single point with band energies (11 atoms, 196 k-points, bands at 4 k-points): 6 s on 4 vCPUs (Intel Xeon).", "Our DFT code, r²SCAN DFPT Γ-point phonons, permittivity and Born charges with their ground state (11 atoms, 108 k-points, further k-points of its own for the field's response): 14 s on 16 vCPUs (Intel Xeon).", "pydefect, finite-size charge corrections, 14 runs: 2 to 4 s each on 4 vCPUs (AMD EPYC), summing to 40 s.", "Its runs, timed or not, include those on the perfect crystal, and the semilocal search for the defect's structures."]}}